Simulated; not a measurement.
{"formula": "Sc3MoO6", "space_group": "R-3", "property": "barrier to an ion's migration", "of": {"ion": "Sc", "charge": 3, "mechanism": "vacancy", "path": "the easiest"}, "method": {"name": "r²SCAN+U (U = 2.7 eV on Mo) in a supercell, on paths from nudged elastic bands in the learned potential PET-OMat", "program": "Our DFT code, with UPET 0.3.1 and ASE 3.30 for the paths", "known_error": ""}, "notes": ["The barrier is the least energy, above the lowest form of one isolated vacancy, at which the hops that were found join into an endless path. The energy to make the vacancy, its binding to other defects, and zero-point motion are left out.", "The supercell has 80 atoms and repeats every 8.9 Å, with the crystal's lattice held. The vacancy is made by removing Sc³⁺, against a uniform background charge, so no polaron goes with it. A real vacancy may take a lower charge than that.", "The potential's own figures and the size corrections come from structures that the learned potential PET-OMat relaxed and DFT didn't. The potential was trained on PBE, and has no notion of charge.", "Each energy has its own size correction, for the strain between the defect and its periodic copies, which the potential finds in a cell of 320 atoms. By a sum over point charges, the charge's interaction with its copies makes the barrier too low by about 0.8 eV divided by the static permittivity, which wasn't calculated.", "The limiting hop is that of DFT's path, and needn't be the one that sets the potential's own barrier.", "The search follows a limited number of forms and hops, and can miss a lower path.", "Fixed settings of the search for hops, unless a run says otherwise: BFGS relaxes the defect's forms to 0.015 eV/Å or for 150 steps, whichever comes first. Each hop is first relaxed halfway along, in up to 5 of the roomiest ways past the atoms in between. Only hops that may bear on a barrier, and a few more, get a band, by one of those ways. Another way gets one only if its middle lies below that band's top, so a lower way can be missed. A band starts with 5 to 9 images between its ends, and has springs of 1 eV/Å² and the improved tangent. FIRE moves it to 0.3 eV/Å or for 25 steps, and then, with its top image climbing and looser limits for the others, to 0.04 eV/Å or for 80 steps. A band that passes a resting place is split there. A top image that hasn't settled is then moved on its own, by BFGS. A hop is given up if its ends relax to other places, if over 0.12 eV/Å is left on its top image, or if an atom jumps over 2.2 Å between images. In a larger cell BFGS relaxes each form and saddle to 0.01 eV/Å or for 110 steps, with a saddle kept from moving along its unstable mode, or along its band if none is found. It counts as lost there if its fastest atom's distance to one of its 4 nearest neighbours changes by over 0.3 Å. Any band still running 120 minutes into the search is stopped, and so is any relaxation at 180 minutes.", "Fixed settings of the denser bands in PET-OMat: up to 12 hops that still have no saddle, and may decide the easiest path or the barrier that was asked for, get such bands from two starts, and keep the lower. Those have 7 to 35 images between their ends, whatever number the run has set, and springs of 5 eV/Å². FIRE moves them whole for up to 250 steps, and only then do their top images climb, by BFGS. They are given up 220 minutes into the search, and in this potential the search's other two limits on time are 180 minutes longer than usual.", "Fixed settings of DFT's correction of a hop: it takes up to 10 quasi-Newton steps, which start from the potential's force constants and move no atom over 0.2 Å. They end once the next is predicted to change the energy by under 0.02 eV, or 0.06 after the last that is allowed, and that change is added. A saddle whose first forces reach 0.15 eV/Å (rms) is also tested by a step off it, if any step is left.", "The remaining notes are on the crystal's structure and ground state.", "In r²SCAN+U, our DFT code puts Mo₂O₃, of which our lists have no measured sample, 0.2 eV per Mo below a mixture of Mo and MoO₂, with the metal at its fitted energy. VASP, whose U acts on other orbitals, puts it 0.1 eV above. So the energy of a reaction in which trivalent Mo changes its valence is unsure by a few tenths of an eV per Mo, which can bear on the energy above the hull.", "The gap in r²SCAN+U may be too narrow, but a U on Mo or W can also open a gap in a crystal that is really a metal.", "r²SCAN+U can choose the wrong magnetic order, or give one to a crystal that really has none."], "caution": "Some of these results are doubtful; see the notes after them.", "values": {"barrier_by_its_own_sites_alone_eV": 1.99, "path_crosses_the_crystal": "in all three directions", "hops_calculated_in_DFT": [{"between": "two Sc sites", "length_Å": 3.27, "direction": "along ⟨−1 1 2⟩", "saddle_above_the_lowest_form_eV": 1.96}, {"between": "two Sc sites", "length_Å": 3.79, "saddle_above_the_lowest_form_eV": 1.99}, {"between": "two Sc sites", "length_Å": 3.83, "direction": "along ⟨1 −2 0⟩", "saddle_above_the_lowest_form_eV": 2.27}], "neighbours_of_the_moving_ion": {"at_the_limiting_saddle": "4 O at 1.90 to 2.16 Å, 1 more O at 2.29 Å and 1 Mo at 2.80 Å", "nearest_other_atom_there": "Sc at 2.88 Å", "nearest_O_there_had_they_not_moved": "1.68 to 2.20 Å", "nearest_O_when_it_is_on_its_lattice_site": "6 at 2.05 to 2.22 Å"}, "size_correction_in_the_barrier_eV": 0.06, "by_the_learned_potential_alone": {"barrier_by_its_own_sites_alone_eV": 2.18, "energies_along_the_limiting_hop_without_size_correction_eV": [0.01, 1.06, 1.88, 2.02, 2.24, 1.89, 1.34, 0.52, 0.0], "limiting_hop_bows_by_Å": 0.9}}, "structure": {"cell": {"a": 8.915, "c": 10.51}, "sites": [["Sc", "18f", 0.0404, 0.2658, 0.2083], ["Mo", "3a", 0, 0, 0], ["Mo", "3b", 0, 0, 0.5], ["O", "18f", 0.0213, 0.218, 0.4005], ["O", "18f", 0.0273, 0.1875, 0.8674]], "relaxed_in": "r²SCAN+U (U = 2.7 eV on Mo)", "starting_structure": "a calculated one from the Alexandria database"}, "ground_state": {"method": "r²SCAN+U", "program": "our DFT code", "energy_above_hull_meV_per_atom": 18, "magnetic_order": "antiferromagnetic"}, "notes_on_the_results": {"notes": ["Only hops between Sc's own sites were tried, and the limiting one is 3.79 Å long, while Mo has like sites 3.11 Å from them. A path by way of those is probably lower, so this needn't be Sc's real barrier. In three zinc-blende alloys, an ion's barrier by such long hops was 1.7 to 2.3 times that by short ones, at a composition where it had most of the sites.", "The supercell's net moment is 0.0 μB with the vacancy at rest, and 0.0 at the saddle. Each was started from one pattern of spins, and other states of the spins or orbitals, which weren't searched, could shift the barrier.", "On the potential's vacancy and saddle, r²SCAN+U found forces of 1.05 eV/Å (rms). Relaxing them in r²SCAN+U moved atoms by up to 0.16 Å. That took 2 steps for the vacancy and 4 steps for the saddle.", "Of 6 candidate hops, the potential has a finished band for each. With no correction for the cell's size, it has the limiting hop's top at 2.24 eV. The lowest hops that this calculation left to the potential are one of 3.31 Å, with its top at 2.43 eV; one of 3.32 Å, at 2.64 eV; one of 4.51 Å, at 2.85 eV.", "To the potential this lattice is squeezed, with a mean pressure of 5.0 GPa, which can shift its own values. PET-OMat learned the oxides and fluorides of Mo with a Hubbard U. PET-OMat takes no spins as input, and learned mostly from parallel ones.", "In the supercell the potential has 2.31 eV for the saddle that limits its own easiest path, and on the same structures, with no atom moved, a second potential, MACE-MPA-0, has 2.34 eV."]}, "run_times": {"this_property": ["The learned potential PET-OMat, relaxations and nudged elastic bands for a vacancy's hops, then single points of the smaller cell in MACE-MPA-0 (79 atoms, at least 6 paths, minima and saddles relaxed again with 319 atoms): 10 min on 16 vCPUs (AMD EPYC).", "The learned potential PET-OMat, finite-difference Hessian to precondition DFT's steps, 4 runs (79 atoms): 44 to 56 s each on 4 vCPUs (AMD EPYC), summing to 3.3 min.", "Our DFT code, r²SCAN+U single point, 16 runs (79 atoms, 1 k-point, spin-polarised, charged cell): 32 to 75 s each on 4 vCPUs (AMD EPYC), summing to 12 min.", "Together these used 3.7 vCPU-hours."]}}